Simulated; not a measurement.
{"formula": "CaSO4", "space_group": "Cmcm", "property": "point defect", "of": {"defect": "interstitial O"}, "method": {"name": "r²SCAN supercell at one k-point, searched from several starting structures in PBEsol, corrected for its size, and set against HSE06's band edges", "program": "VASP 6.6.1, with our DFT code for the band edges and the permittivity, our DFT code for the search for higher spins, and pydefect 0.10.1 for the correction", "known_error": "This sort of defect wasn't checked systematically, but donors' levels deeper than 0.1 eV were 0.4 eV from measured ones on average, and anion vacancies' 0.6 eV; formation energies were 0.5 eV off for Schottky and Frenkel pairs, nearly all in halides, and a like calculation of neutral oxygen vacancies was 0.8 eV off."}, "notes": ["Charges from +2 to −2 were calculated, in a supercell of 72 atoms whose images lie 9.9 Å apart. There, at one mean-value k-point, away from Γ, VASP relaxed 16 defect structures with PBEsol, and then, with r²SCAN, the best at each charge that the defect held. A relaxation stops, often at its first step in the second functional, once it is predicted to gain under 4 meV more in the first or 8 meV in the second, and that gain is counted. One that runs out of steps may have up to 50 meV left. The size correction (after Kumagai and Oba) uses a static permittivity of 5.8 to 7.3 by axis.", "The remaining notes are on the crystal's structure and ground state.", "The gap in r²SCAN is typically 20 to 30% too narrow, by our tests."], "structure": {"cell": {"a": 7.005, "b": 6.203, "c": 7.011}, "sites": [["Ca", "4c", 0, 0.1495, 0.25], ["S", "4c", 0, 0.6531, 0.25], ["O", "8f", 0, 0.2036, 0.5813], ["O", "8g", 0.1702, 0.512, 0.25]], "relaxed_in": "r²SCAN", "starting_structure": "a measured one from the Crystallography Open Database"}, "values": {"host_band_gap_eV": 8.09, "stable_charges": null, "transition_levels": [{"charges": "+1/0", "above_valence_band_eV": 1.47, "below_conduction_band_eV": 6.62}, {"charges": "0/-1", "above_valence_band_eV": 3.28, "below_conduction_band_eV": 4.81}, {"charges": "-1/-2", "above_valence_band_eV": 4.51, "below_conduction_band_eV": 3.58}], "formation_energy_with_fermi_level_at_valence_band_top_eV": {"+1": 2.21, "0": 3.68, "-1": 6.96, "-2": 11.47}, "formation_energy_with_fermi_level_in_mid_gap_eV": 2.92, "growth_for_these_energies": {"favours_the_defect": "most", "chemical_potentials_from_elements_at_0_K_eV": {"O": -1.1}, "in_equilibrium_with": ["O₂ gas at 1000 K and 1 bar"]}, "opposite_growth": {"chemical_potentials_from_elements_at_0_K_eV": {"O": -2.36}, "in_equilibrium_with": ["solid CaS from the Materials Project"], "adds_to_formation_energy_eV": 1.26}, "unpaired_electrons": {"+1": 1, "0": 0, "-1": 1, "-2": 0}, "capture_of_a_carrier": {"charge_before": -2, "captures": "hole", "zero_phonon_line_eV": 4.51, "relaxation_energy_eV": null, "mean_phonon_energy_meV": null, "huang_rhys_factor": null, "classical_barrier_to_nonradiative_capture_eV": null, "emission_peak_if_radiative_eV": null, "emission_width_at_300_K_eV": null}}, "ground_state": {"method": "r²SCAN", "program": "our DFT code", "energy_above_hull_meV_per_atom": 0, "magnetic_order": "none"}, "notes_on_the_results": {"notes": ["Aligned by the mean electrostatic potential, HSE06's valence-band top lies 0.83 eV below r²SCAN's, and its conduction-band bottom 0.36 eV above r²SCAN's, whose gap is 6.90 eV with the supercell's settings. Unless it is said below, a deep level stays put while those edges move, so its depth changes by that edge's shift.", "At a charge of −2, it has 1 S at 1.57 Å and 2 Ca at 2.37 Å, and one O atom has moved 1.0 Å away from it. At a charge of −1, with one unpaired electron and 83% of the atoms' spin on one O, it has 4 O at 2.22 to 2.71 Å, 3 Ca at 2.31 to 2.44 Å and 1 S at 2.63 Å, and one O atom has moved 0.9 Å away from it. At a charge of 0, it has 1 O at 1.49 Å. At a charge of +1, with one unpaired electron and 64% of the atoms' spin on one O, it has 1 O at 1.36 Å.", "From its element at 0 K, whatever else that would form, it costs 1.10 eV less.", "Where a closed shell's last filled and first empty orbitals lay close in energy and were at least partly localised, our DFT code relaxed it in r²SCAN both without spin and as a triplet. For the charge of +2, where they lay 0.05 eV apart, the triplet puts a hole into the valence band, and so isn't counted as a state of the defect; its total energy is 0.42 eV lower than the closed shell's. With the true, wider gap the defect might hold such a triplet, so the spin at +2 is unsure in r²SCAN. No state with opposed spins and no net moment was sought.", "For the charge of +2 the higher spin is passed over only for how its spread carriers are counted. With the true, wider gap the defect might hold them otherwise than in r²SCAN, and that spin might then be the lower. So the energy at a charge of +2 turns on that, and isn't settled. That leaves the list of stable charges unsettled.", "At a charge of −2 the defect can capture a hole from the valence-band top, which frees 4.51 eV. The energy that the atoms then give to phonons is too sensitive to the small forces that were left on the initial structure, so it isn't given, and nor is what follows from it. Any error in HSE06's gap passes into these energies. The hole is taken from its band's edge, though by this method it first traps itself in this crystal, by 0.80 eV, which would lower the zero-phonon line by as much.", "This method gives each carrier all of its band edge's move from r²SCAN to HSE06, or none of it, though a carrier may really take a part. Carriers that several atoms near the defect share are given none, which may leave the calculated state too low at a charge of +2. So the energy at a charge of +2 turns on that, and isn't settled.", "These numbers aren't settled, and are only for information. The charges that came out stable are +1, 0, −1 and −2. With the Fermi level at the valence-band top, the formation energy came out at 2.44 eV at a charge of +2.", "O₂ is taken as no richer than at 1000 K and 1 bar, and all else is at 0 K. With the Fermi level less than 2.36 eV below the conduction-band bottom its energy is below zero, so it would form until it had pushed the Fermi level back.", "Each charge's spin was chosen in PBEsol, unless a triplet was run as above, and at a k-point that splits degenerate levels, so a higher one may be the true one. Only its likeliest places were calculated, so a lower one may have been missed. Only the nearest neighbours are listed, so longer bonds may be left out. HSE06 often makes so wide a gap too narrow, by a few tenths of an eV or, in the widest, by over 2 eV, so levels may lie further from one edge or both than is given, and one just inside the true gap may be missed. The edges' error also passes into the formation energies of charged states, and of those with a shallow or localised carrier."]}, "run_times": {"this_property": ["Our DFT code, r²SCAN single point (12 atoms, 72 k-points): 7 s on 4 vCPUs (AMD EPYC).", "Our DFT code, HSE06 single point (12 atoms, 32 k-points): 12 s on 16 vCPUs (AMD EPYC).", "Our DFT code, r²SCAN single point with band energies (12 atoms, 108 k-points, bands at 4 k-points): 8 s on 4 vCPUs (AMD EPYC).", "Our DFT code, r²SCAN DFPT Γ-point phonons, permittivity and Born charges with their ground state (12 atoms, 72 k-points, further k-points of its own for the field's response): 16 s on 16 vCPUs (AMD EPYC).", "pydefect, finite-size charge corrections, 18 runs: 2 to 4 s each on 4 vCPUs, summing to 45 s.", "Our DFT code, r²SCAN relaxation of a supercell's atoms, to compare its spins, 2 runs (73 atoms, 1 k-point): 86 s (4 steps) and 3.2 min (spin-polarised, 5 steps) on 4 vCPUs (Intel Xeon).", "Its runs, timed or not, include those on the perfect crystal, and any on an element, but not those behind its hull of competing phases."]}}